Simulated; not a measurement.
{"formula": "ScMgAgIn", "space_group": "F-43m", "property": "relaxed structure and formation energy", "method": {"name": "r²SCAN", "program": "dft", "known_error": "On alloys and other crystals with few anions or none in our tests, it missed measured formation enthalpies by 0.05 eV per atom and volumes by 1.5% on average. Its competing phases and elements may have used any of our builds. Put on one zero, their energies agreed within 0.13 meV per atom in nine of ten, but about one magnetic run in fifty ended in another state."}, "notes": ["A learned potential took the relaxation's first steps, and DFT finished it. No distortion of lower symmetry was looked for, except any that an order of spins or orbitals brings, so the crystal may be unstable against one.", "The hull is built from a list of measured and predicted phases of these elements, in the same method. Most of those were relaxed by a learned potential and then loosely by DFT, which in a few left the potential's cell as it was.", "In our tests the cohesive energies of 22 transition metals missed by 0.4 eV per atom on average, and a compound carries its elements' errors in proportion.", "The states at the Fermi level are averaged over about 0.1 eV.", "The formation energy is relative to hcp Sc (ferromagnetic in r²SCAN, unlike the real metal; the moments lower that metal by about 40 meV per Sc atom), hcp Mg, fcc Ag and tetragonal In.", "Our list of phases has no other structure of this formula, so none was compared."], "values": {"formation_energy_eV_per_atom": -0.349, "energy_above_hull_meV_per_atom": 35, "cohesive_energy_eV_per_atom": 3.1, "band_gap_eV": 0.0, "states_at_fermi_level_per_eV_per_atom": 0.35, "unenhanced_sommerfeld_coefficient_mJ_per_K2_per_mol_of_atoms": 0.83, "density_g_per_cm3": 5.96, "volume_Å3_per_atom": 20.34, "magnetic_order": "none", "dimensions_of_bonding": 3, "is_polar": false, "nearest_neighbours_Å": {"Mg–Ag": 2.98, "Mg–In": 2.98, "Sc–Ag": 2.98}, "neighbours": {"Sc": "4 Ag at 2.98 Å, 4 In at 2.98 Å and 6 Mg at 3.44 Å", "Mg": "4 Ag at 2.98 Å, 4 In at 2.98 Å and 6 Sc at 3.44 Å", "Ag": "4 Mg at 2.98 Å, 4 Sc at 2.98 Å and 6 In at 3.44 Å", "In": "4 Mg at 2.98 Å, 4 Sc at 2.98 Å and 6 Ag at 3.44 Å"}, "lowest_mixture_of_other_formulas": [{"formula": "MgAg", "space_group": "Pm-3m", "share_of_atoms": 0.5, "formation_energy_eV_per_atom": -0.211, "structure_is_from": "the Materials Project"}, {"formula": "ScIn", "space_group": "P4/mmm", "share_of_atoms": 0.5, "formation_energy_eV_per_atom": -0.556, "structure_is_from": "the Materials Project"}], "energy_above_that_mixture_meV_per_atom": 35}, "structure": {"cell": {"a": 6.879}, "sites": [["Sc", "4a", 0, 0, 0], ["Mg", "4b", 0.5, 0.5, 0.5], ["Ag", "4c", 0.25, 0.25, 0.25], ["In", "4d", 0.75, 0.75, 0.75]], "relaxed_in": "r²SCAN", "before_relaxation": {"source": "a calculated one from the Open Quantum Materials Database", "space_group": "F-43m", "cell": {"a": 6.904}, "sites": [["Sc", "4a", 0, 0, 0], ["Mg", "4b", 0.5, 0.5, 0.5], ["Ag", "4c", 0.25, 0.25, 0.25], ["In", "4d", 0.75, 0.75, 0.75]]}}, "notes_on_the_results": {"notes": ["No lower state came from starting with parallel or opposed spins."]}, "run_times": {"relaxation_and_ground_state": ["The learned potential PET-MAD, first guess at the structure, which DFT may not use (4 atoms): 16 s on 4 vCPUs (AMD EPYC).", "r²SCAN single point, 9 runs: from 5 s (4 atoms, 432 k-points, light settings) to 20 s (8 atoms, 256 k-points, spin-polarised, light settings) on 4 vCPUs (AMD EPYC), summing to 77 s.", "r²SCAN relaxation, 2 runs (4 atoms, 4 steps): 9 s (8×8×8 k-mesh) and 15 s (14×14×14 k-mesh) on 4 vCPUs (AMD EPYC).", "r²SCAN single point with band energies (4 atoms, 8×8×8 k-mesh, bands at 108 k-points): 11 s on 4 vCPUs (AMD EPYC).", "Together these used 8.5 vCPU-minutes."]}}